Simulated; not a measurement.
{"formula": "RbNa2YCl6", "space_group": "R3", "property": "orbital make-up of the electronic states", "method": {"name": "r²SCAN+rVV10, with Löwdin's projections of the states", "program": "our DFT code", "known_error": "In our tests on 61 crystals, our DFT code and VASP agreed within 0.05 eV on a centre and 1 point on a share nine times in ten, but another choice of orbitals often changes a share by 10 to 60% of itself, and typically moves a centre by 0.1 eV, or by 0.3 for an early metal's d and 0.7 for a metal's p."}, "notes": ["Our DFT code projects the states on free atoms' orbitals, made orthogonal by Löwdin's method, and our own script averages over energy, so counts and shares are approximate.", "A shell's centre is the mean energy of the middle 80% of its filled states, over all its element's atoms, and its marks are the means around their 10% and 90% points. Its count includes its share of the bonds, so a formally empty shell has one too.", "Energies are from the valence-band top, and states are counted down to −17 eV. A shell may have gaps between its marks, so its centre is a mean and needn't be a level. Weight in a distant band can pull a mark far out, and the centre too.", "The shares of the highest filled and the lowest empty state are means over any states that are degenerate with them. Those within 0.3 eV can differ, since a flatter band nearby can outweigh that state.", "The rest of the states lies in shells that aren't named, such as most elements' outer s, or in no orbital, as between the atoms. Most metals' empty p shells aren't projected on, so their neighbours' counts and shares take in part of that weight.", "The d shell of Y is wide enough to take in part of the neighbours' states, so its weight in the filled states can be too high.", "These states are calculated without spin–orbit coupling, which would split Rb 4p.", "The remaining notes are on the crystal's structure and ground state.", "The gap of a halide in r²SCAN+rVV10 is typically 25 to 35% too narrow, by our tests."], "values": {"filled_shells": {"Rb 4p": {"electrons_per_atom": 6.0, "centre_eV": -8.17, "lower_mark_eV": -8.2, "upper_mark_eV": -8.1}, "Y 4d": {"electrons_per_atom": 1.6, "centre_eV": null, "lower_mark_eV": null, "upper_mark_eV": -1.0}, "Cl 3p": {"electrons_per_atom": 5.6, "centre_eV": -0.95, "lower_mark_eV": -1.9, "upper_mark_eV": -0.2}}, "shares_within_0.3_eV_of_the_valence_band_top_percent": {"Cl 3p": 98, "the rest": 1}, "shares_within_0.3_eV_of_the_conduction_band_bottom_percent": {"Y 4d": 82, "Cl 3p": 9, "the rest": 8}, "shares_of_the_highest_filled_state_percent": {"Cl 3p": 98, "the rest": 1}, "shares_of_the_lowest_empty_state_percent": {"Y 4d": 81, "Cl 3p": 7, "the rest": 12}}, "structure": {"cell": {"a": 7.098, "c": 19.275}, "sites": [["Rb", "3a", 0, 0, 0], ["Na", "3a", 0, 0, 0.2048], ["Na", "3a", 0, 0, 0.7224], ["Y", "3a", 0, 0, 0.5278], ["Cl", "9b", 0.0137, 0.3421, 0.1247], ["Cl", "9b", 0.0974, 0.7451, 0.284]], "relaxed_in": "r²SCAN+rVV10", "starting_structure": "a calculated one from the Alexandria database"}, "ground_state": {"method": "r²SCAN+rVV10", "program": "our DFT code", "energy_above_hull_meV_per_atom": 36, "magnetic_order": "none"}, "notes_on_the_results": {"notes": ["Part of Y 4d lies far down, among the s bands, which pull its lower mark down to −13.1 eV, and can pull its centre too, which comes out at −3.02 eV, so neither is given as a value.", "The highest energy at which Rb 4p holds most of the states is −8.13 eV, and the next band begins 5.85 eV above that."]}, "run_times": {"this_property": ["Our DFT code, r²SCAN+rVV10 single point with density of states (10 atoms, 5×5×5 k-mesh, 10×10×10 k-mesh for the density of states): 50 s on 16 vCPUs (Intel Xeon)."]}}